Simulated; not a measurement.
{"formula": "KAgZnCl5", "space_group": "C2/c", "property": "magnetic ground state among collinear orders", "method": {"name": "r²SCAN+rVV10", "program": "dft", "known_error": "On insulators without a U in our tests, it told rightly whether a magnet has a net moment or is an antiferromagnet in 124 of 135, missed measured ordered moments by 0.4 μB on average, and gave an order to 9 of 22 that really have none. Its competing phases and elements may have used any of our builds. Put on one zero, their energies agreed within 0.13 meV per atom in nine of ten, but about one magnetic run in fifty ended in another state."}, "notes": ["The moments are spins alone, and a site's is that within a sphere whose radius is about 0.4 of its atom's shortest bond.", "A label such as Cl3 counts that element's sites, in the structure's order."], "caution": "Some of these results are doubtful; see the notes after them.", "values": {"magnetic_order": "antiferromagnetic", "kind_of_order_is_decided_in_this_method": true, "net_moment_μB_per_formula_unit": 0.0, "site_moments_μB": {"Ag": [0.22, -0.22], "Cl3": [0.06, -0.06]}, "list_of_orders": [{"order": "the ground state's order (spins opposed in all of the Ag–Ag pairs at 4.51 Å and none at 7.26 Å)", "energy_meV_per_magnetic_atom": -13.1}, {"order": "spins opposed in all of the Ag–Ag pairs at 4.51 Å and all at 7.26 Å", "energy_meV_per_magnetic_atom": -10.1}, {"order": "no moments", "energy_meV_per_magnetic_atom": 0}]}, "structure": {"cell": {"a": 8.35, "b": 11.867, "c": 9.012, "beta": 112.25}, "sites": [["K", "4e", 0, 0.3372, 0.25], ["Ag", "4a", 0, 0, 0], ["Zn", "4e", 0, 0.6756, 0.25], ["Cl", "4e", 0, 0.0699, 0.25], ["Cl", "8f", 0.1129, 0.2238, 0.6051], ["Cl", "8f", 0.1863, 0.4436, 0.9394]], "relaxed_in": "r²SCAN+rVV10", "starting_structure": "a calculated one from the Alexandria database"}, "ground_state": {"method": "r²SCAN+rVV10", "program": "dft", "energy_above_hull_meV_per_atom": 32}, "notes_on_the_results": {"notes": ["By their coarse meshes of k-points, the list's energies can be several meV off.", "Spins are opposed in all of the Ag–Ag pairs at 4.51 Å. The spins form alternating (001) layers, 4.2 Å apart.", "This is the lowest state found from seven collinear starts. The list's distances and energies, per Ag, are from rougher runs with fewer k-points, on the structure relaxed from parallel spins. With the full k-points, and relaxed only where that promised a gain, this state lies 8.5 meV per Ag below the state without moments. Relaxing this order promised next to no gain, so its structure is the one to which the parallel start relaxed.", "In r²SCAN+rVV10, a gap as narrow as this crystal's is often half the real one, or less."]}}